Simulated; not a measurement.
{"formula": "Ba2InSbO6", "space_group": "Fm-3m", "property": "surface energy and band edges", "of": {"face": "(1 1 1)", "terminations": ["BaO3, with Sb at 1.16 Å beneath it as cut", "In, with BaO3 at 1.23 Å beneath it as cut"]}, "method": {"name": "r²SCAN on a slab", "program": "dft"}, "notes": ["The cut breaks 20.2 Ba–O (2.93 Å) and 10.1 In–O (2.16 Å) bonds per nm², for the two new faces together.", "The slab's two sides differ, so its energy and stress are their means, and any pair of numbers is in the order of the terminations.", "The slab is bare and stoichiometric. A learned potential (PET-OMat) chose its cut.", "The values leave out spin–orbit coupling.", "The remaining notes are on the crystal's structure and ground state.", "The gap of an oxide of Zn, Cd, In or tetravalent Sn in r²SCAN is often half the real one."], "caution": "Some of these results are doubtful; see the notes after them.", "values": {"mean_surface_energy_J_per_m2": null, "ionisation_energy_eV": null, "electron_affinity_eV": null}, "structure": {"cell": {"a": 8.291}, "sites": [["Ba", "8c", 0.25, 0.25, 0.25], ["In", "4a", 0, 0, 0], ["Sb", "4b", 0.5, 0.5, 0.5], ["O", "24e", 0.26, 0, 0]], "relaxed_in": "r²SCAN", "starting_structure": "a calculated one from the Materials Cloud three-dimensional crystals database, as copied in the data set Massive Atomic Diversity", "slab": {"atoms": 50, "thickness_A": 23.9, "surface_cell": {"a": 5.86, "b": 5.86, "gamma": 120.0}}}, "ground_state": {"method": "r²SCAN", "program": "dft", "energy_above_hull_meV_per_atom": 0, "magnetic_order": "none"}, "notes_on_the_results": {"notes": ["As cut, the slab has an electric field inside, from a polar cut or from charge that passes between its sides, and it wasn't relaxed. Another termination of this face needn't have one. Such a field tilts a slab's levels, and makes its energy depend on its thickness. So its figures are unreliable, and none is given as a value."], "on_the_method": {"known_error": "None applies, since it gives no value."}}, "run_times": {"this_property": ["The learned potential PET-OMat, first guess at the structure, which DFT may not use (10 atoms): 7 s on 4 vCPUs (Intel Xeon).", "The learned potential PET-OMat, screening and relaxations of candidate slabs, 3 runs (at most 128 atoms): from 72 s (1 face) to 3.7 min (8 faces) on 16 vCPUs (AMD EPYC), summing to 6.9 min.", "r²SCAN single point, 11 runs: from 12 s (10 atoms, 96 k-points) to 77 s (10 atoms, 1,400 k-points) on 4 vCPUs (AMD EPYC), summing to 6.5 min.", "r²SCAN single point, 5 runs (cell with vacuum): from 19 s (50 atoms, 25 k-points) to 80 s (50 atoms, 100 k-points) on 16 vCPUs (AMD EPYC), summing to 2.9 min.", "r²SCAN relaxation in a fixed cell, 5 runs (cell with vacuum): from 13 s (30 atoms, 9 k-points, 5 steps) to 56 s (60 atoms, 6 k-points, 11 steps) on 16 vCPUs (AMD EPYC), summing to 2.5 min.", "r²SCAN single point with band energies, 2 runs (cell with vacuum): 42 s (50 atoms, 25 k-points, bands at 17 k-points) and 61 s (60 atoms, 12 k-points, bands at 22 k-points) on 16 vCPUs (AMD EPYC).", "r²SCAN single point with band energies (10 atoms, 4×4×4 k-mesh, bands at 1 k-point): 8 s on 4 vCPUs (AMD EPYC).", "HSE06 single point (10 atoms, 4×4×4 k-mesh): 10 s on 16 vCPUs (Intel Xeon).", "HSE06 single point, 2 runs (cell with vacuum): 2.5 min (30 atoms, 9 k-points) and 9.0 min (40 atoms, 6 k-points) on 16 vCPUs (AMD EPYC).", "Together these used 7.3 vCPU-hours.", "These runs were for 4 cuts of its faces together."]}}